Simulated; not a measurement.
{"formula": "KGaSb4", "space_group": "Pnma", "property": "band gap under pressure", "method": {"name": "r²SCAN+rVV10, from cells of slightly less and more volume with the shape and atoms relaxed, at 0 K", "program": "dft", "known_error": "In our tests of r²SCAN on nine mostly stiff crystals without moments, the gap's dE/d ln V was on average 1.0 eV from the measured one and its dE/dP 7 meV per GPa, though a soft crystal's error per GPa can be many times that."}, "notes": ["The slopes leave out spin–orbit coupling, which can change them.", "The remaining notes are on the crystal's structure and ground state.", "Without spin–orbit coupling, a narrow gap in r²SCAN+rVV10 of a compound of Sb, Te, Hg or Tl can be too wide as well as too narrow."], "caution": "Some of these results are doubtful; see the notes after them.", "values": {"gap_slope_with_pressure_meV_per_GPa": -8.5, "gap_slope_with_log_volume_eV": 0.21, "least_direct_gap_slope_with_log_volume_eV": 0.21, "hydrostatic_bulk_modulus_GPa": 25.0}, "structure": {"cell": {"a": 10.384, "b": 4.218, "c": 17.774}, "sites": [["K", "4c", 0.1835, 0.25, 0.0664], ["Ga", "4c", 0.3127, 0.25, 0.8698], ["Sb", "4c", 0.0317, 0.25, 0.5513], ["Sb", "4c", 0.3349, 0.25, 0.4], ["Sb", "4c", 0.382, 0.25, 0.7258], ["Sb", "4c", 0.4349, 0.25, 0.2514]], "relaxed_in": "r²SCAN+rVV10", "starting_structure": "a calculated one from the Materials Project"}, "ground_state": {"method": "r²SCAN+rVV10", "program": "dft", "energy_above_hull_meV_per_atom": 0, "band_gap_eV": 0.55, "band_gap_with_spin_orbit_eV": 0.48, "magnetic_order": "none"}, "notes_on_the_results": {"notes": ["With 2% less and more volume (steps of 0.02 in ln V), and the shape and atoms relaxed, the pressure changes by +0.52 and −0.48 GPa, which is a bulk modulus of 25.0 GPa. Each 1% of volume changes a by 0.46%, b by 0.16% and c by 0.39%.", "The r²SCAN+rVV10 gap changes by −4 meV when squeezed and by +4 meV when stretched, so dE/d ln V is 0.21 eV and dE/dP is −8.5 meV per GPa.", "The gap stays direct, so the least direct gap has nearly the same slope.", "A slope of under 1 eV in the volume is within the method's error, so even its sign is unsure."]}, "run_times": {"this_property": ["r²SCAN+rVV10 relaxation in a fixed cell, 6 runs (24 atoms, 60 k-points): from 30 s to 95 s (both of those: 5 steps) on 16 vCPUs, summing to 5.6 min.", "r²SCAN+rVV10 single point with band energies, 3 runs (24 atoms, 36 k-points, bands at 50 k-points): 24 to 36 s each on 16 vCPUs, summing to 93 s.", "Together these used 1.9 vCPU-hours."]}}